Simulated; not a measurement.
{"formula": "Y3Al5O12", "space_group": "Ia-3d", "property": "phonon spectrum", "method": {"name": "harmonic phonons by finite displacements in r²SCAN", "program": "The DFT code for the forces and phonopy 4.13 for the interpolation, with our own scripts for the force constants and sums", "known_error": "In our tests of r²SCAN on insulators without moments, the highest optical frequency at Γ, without any longitudinal shift, was typically 1.3% from the measured one (91 crystals) and the entropy at 298 K 1.2% (62), with nine in ten within about 6 and 4%, but one soft polar mode was 30% too low."}, "notes": ["The force constants are from frozen waves at 2 distinct wavevectors, on a superlattice that is at least 12 Å across.", "The LO–TO splitting is from Born charges and ε∞ found by perturbation theory with r²SCAN.", "The sums over the modes are given whether or not the crystal survives to each temperature, and leave out anharmonicity and thermal expansion.", "An instability between the calculated wavevectors could be missed, as could a weak one to a uniform strain.", "The Debye temperature is that of a Debye spectrum with the same mean frequency, and can lie far from the usual one, which rests on the sound waves.", "The dispersion's lines are in the reciprocal axes of the conventional cell, and run from Γ up to the wave that doubles the primitive cell. A point with * is interpolated, which is least sure for the lowest branches, and can make a real mode imaginary. At ζ = 0 the longitudinal modes have their shift for that direction. Only the lowest and the highest modes are listed, and … stands for the rest.", "The remaining notes are on the crystal's structure and ground state.", "The gap in r²SCAN is typically 20 to 30% too narrow, by our tests."], "values": {"has_imaginary_modes": false, "highest_frequency_cm-1": 868, "optical_frequencies_at_gamma_cm-1": [120, 120, 120, 132, 132, 132, 141, 141, 141, 141, 141, 141, 147, 147, 147, 160, 160, 160, 161, 161, 167, 175, 177, 177, 177, 186, 186, 186, 215, 215, 215, 217, 217, 217, 217, 217, 219, 219, 219, 223, 223, 223, 240, 240, 240, 258, 258, 260, 260, 260, 260, 260, 260, 260, 280, 280, 280, 283, 283, 283, 289, 289, 289, 292, 292, 292, 301, 301, 301, 308, 308, 308, 311, 311, 317, 327, 327, 327, 331, 331, 331, 331, 336, 336, 336, 336, 353, 353, 353, 365, 365, 365, 366, 366, 368, 369, 369, 369, 371, 371, 371, 377, 377, 377, 386, 386, 386, 387, 387, 387, 390, 394, 394, 394, 399, 399, 401, 405, 405, 405, 412, 412, 412, 427, 433, 433, 433, 434, 434, 434, 434, 434, 437, 437, 437, 444, 444, 444, 449, 449, 449, 453, 453, 453, 469, 470, 470, 470, 471, 471, 471, 471, 471, 471, 511, 511, 511, 512, 512, 512, 516, 520, 520, 524, 524, 534, 534, 536, 536, 536, 542, 542, 542, 558, 564, 564, 564, 569, 569, 569, 578, 578, 578, 597, 597, 597, 612, 612, 645, 685, 685, 685, 697, 697, 697, 698, 698, 698, 702, 702, 702, 713, 713, 724, 724, 724, 728, 728, 728, 728, 728, 728, 754, 754, 754, 754, 754, 759, 759, 759, 760, 760, 783, 784, 784, 784, 790, 790, 790, 794, 794, 794, 847, 860, 860, 860, 868], "frequencies_at_zone_boundary_cm-1": {"H": [115, 115, 115, 115, 115, 115, 115, 115, 118, 118, 118, 118, 148, 148, 148, 148, 148, 148, 153, 153, 153, 153, 184, 184, 184, 184, 187, 187, 187, 187, 187, 187, 210, 210, 214, 214, 214, 214, 214, 214, 225, 225, 225, 225, 225, 225, 250, 250, 265, 265, 265, 265, 272, 272, 272, 272, 272, 272, 274, 274, 287, 287, 287, 287, 287, 287, 291, 291, 291, 291, 291, 291, 307, 307, 307, 307, 307, 307, 326, 326, 326, 326, 326, 326, 327, 327, 333, 333, 333, 333, 355, 355, 355, 355, 355, 355, 371, 371, 371, 371, 371, 371, 377, 377, 386, 386, 386, 386, 397, 397, 397, 397, 397, 397, 406, 406, 406, 406, 406, 406, 418, 418, 418, 418, 418, 418, 418, 418, 418, 418, 426, 426, 434, 434, 434, 434, 434, 434, 442, 442, 442, 442, 442, 442, 458, 458, 458, 458, 466, 466, 473, 473, 473, 473, 473, 473, 497, 497, 497, 497, 497, 497, 538, 538, 538, 538, 538, 538, 548, 548, 548, 548, 549, 549, 549, 549, 549, 549, 564, 564, 568, 568, 568, 568, 568, 568, 606, 606, 606, 606, 606, 606, 685, 685, 685, 685, 704, 704, 704, 704, 709, 709, 709, 709, 709, 709, 721, 721, 721, 721, 721, 721, 743, 743, 743, 743, 743, 743, 759, 759, 759, 759, 759, 759, 769, 769, 799, 799, 799, 799, 799, 799, 817, 817, 851, 851, 851, 851, 851, 851]}, "dispersion_cm-1": {"(ζ, 0, 0)": {"ζ = 0": [0, 0, 0, 120, 120, 120, 132, 132, 132, 141, 141, 141, 141, 141, 141, 147, 147, 147, 160, 160, 161, 161, 167, 171, 175, 177, 177, 178, 186, 186, 186, "…", 794, 794, 794, 847, 856, 860, 860, 860, 868], "ζ = 1/2*": [66, 66, 111, 117, 120, 120, 124, 125, 125, 130, 132, 137, 137, 142, 142, 144, 149, 149, 152, 157, 162, 162, "…", 847, 854, 857, 857, 857, 859], "ζ = 1": [115, 115, 115, 115, 115, 115, 115, 115, 118, 118, 118, 118, 148, 148, 148, 148, 148, 148, 153, 153, 153, 153, 184, 184, 184, 184, 187, 187, 187, 187, 187, 187, 210, 210, 214, 214, 214, 214, 214, 214, 225, 225, 225, 225, 225, 225, 250, 250, 265, 265, 265, 265, 272, 272, 272, 272, 272, 272, 274, 274, 287, 287, 287, 287, 287, 287, "…", 759, 759, 759, 759, 759, 759, 769, 769, 799, 799, 799, 799, 799, 799, 817, 817, 851, 851, 851, 851, 851, 851]}, "(ζ, ζ, 0)": {"ζ = 0": [0, 0, 0, 120, 120, 120, 132, 132, 132, 141, 141, 141, 141, 141, 141, 147, 147, 147, 160, 160, 161, 161, 167, 171, 175, 177, 177, 178, 186, 186, 186, "…", 794, 794, 794, 847, 856, 860, 860, 860, 868], "ζ = 1/4*": [48, 49, 82, 117, 118, 123, 126, 128, 133, 134, 136, 140, 140, 141, 143, "…", 853, 856, 861, 862, 863], "ζ = 1/2*": [90, 90, 92, 92, 125, 125, 125, 125, 135, 135, 138, 138, 140, 140, 142, 142, 155, 155, 156, 156, 161, 161, 170, 170, 177, 177, 186, 186, 194, 194, "…", 802, 802, 810, 810, 849, 849, 854, 854, 861, 861]}, "(ζ, ζ, ζ)": {"ζ = 0": [0, 0, 0, 120, 120, 120, 132, 132, 132, 141, 141, 141, 141, 141, 141, 147, 147, 147, 160, 160, 161, 161, 167, 171, 175, 177, 177, 178, 186, 186, 186, "…", 794, 794, 794, 847, 856, 860, 860, 860, 868], "ζ = 1/2*": [103, 103, 103, 103, 115, 115, 115, 115, 140, 140, 140, 140, 140, 140, 140, 140, 155, 155, 155, 155, 178, 178, 178, 178, 179, 179, 179, 179, 185, 185, 185, 185, 209, 209, 209, 209, 211, 211, 211, 211, 220, 220, 220, 220, 235, 235, 235, 235, 252, 252, 252, 252, 256, 256, 256, 256, 270, 270, 270, 270, "…", 768, 768, 768, 768, 773, 773, 773, 773, 789, 789, 789, 789, 832, 832, 832, 832, 860, 860, 860, 860], "ζ = 1": [115, 115, 115, 115, 115, 115, 115, 115, 118, 118, 118, 118, 148, 148, 148, 148, 148, 148, 153, 153, 153, 153, 184, 184, 184, 184, 187, 187, 187, 187, 187, 187, 210, 210, 214, 214, 214, 214, 214, 214, 225, 225, 225, 225, 225, 225, 250, 250, 265, 265, 265, 265, 272, 272, 272, 272, 272, 272, 274, 274, 287, 287, 287, 287, 287, 287, "…", 759, 759, 759, 759, 759, 759, 769, 769, 799, 799, 799, 799, 799, 799, 817, 817, 851, 851, 851, 851, 851, 851]}}, "density_of_states": {"bin_width_cm-1": 50, "percent_of_modes": [0, 1, 6, 6, 7, 8, 10, 10, 11, 7, 6, 5, 2, 3, 7, 6, 2, 2]}, "mean_frequency_cm-1": 434, "mean_frequency_by_element_cm-1": {"Y": 197, "Al": 454, "O": 485}, "debye_temperature_of_the_mean_frequency_K": 833, "widest_gap_cm-1": 40, "branch_groups": [{"branches": 192, "range_cm-1": [0, 645], "kinetic_energy_percent": {"O": 57, "Al": 24, "Y": 19}}, {"branches": 48, "range_cm-1": [685, 868], "kinetic_energy_percent": {"O": 72, "Al": 28}}], "zero_point_energy_meV_per_atom": 80.8, "vibrational_free_energy_meV_per_atom": {"50 K": 81, "100 K": 80, "200 K": 75, "298 K": 63, "600 K": -5, "1000 K": -149}, "vibrational_entropy_J_per_K_mol_atoms": {"50 K": 0.4, "100 K": 2.3, "200 K": 8.2, "298 K": 14.2, "600 K": 28.4, "1000 K": 40.3}, "isochoric_heat_capacity_J_per_K_mol_atoms": {"50 K": 1.2, "100 K": 5.0, "200 K": 12.7, "298 K": 17.3, "600 K": 22.5, "1000 K": 24.0}, "isochoric_specific_heat_at_298_K_J_per_g_K": 0.584, "mean_on_site_force_constant_N_per_m": {"Y": 252, "Al": 388, "O": 254}, "rms_displacement_along_one_axis_at_298_K_Å": {"Y": 0.059, "Al": 0.057, "O": 0.066}, "rms_displacement_along_one_axis_at_0_K_Å": {"Y": 0.034, "Al": 0.042, "O": 0.051}}, "measured": ["The measured heat capacity is 17.9 J/(K·mol of atoms) (quoted by Swanson, thesis, 2021).", "A measured heat capacity is at constant pressure, and so tends to lie above one at constant volume. It also includes any share of the spins and of the conduction electrons.", "Measured: Debye temperature 750 K (single crystal).", "Measured: Debye temperature 754 K (cubic, single crystal).", "Measured: Debye temperature 741 K (garnet, single crystal, from elastic constants, from measured elastic constants, Brillouin scattering).", "Measured: heat capacity 360 J/(mol K) (garnet).", "Measured: heat capacity 360 J/(mol K) (garnet, single crystal, 300 K).", "Measured: highest zone-centre phonon 857 cm⁻¹ (garnet, powder, 300 K, Raman spectroscopy)."], "structure": {"cell": {"a": 12.01}, "sites": [["Y", "24c", 0.125, 0, 0.25], ["Al", "16a", 0, 0, 0], ["Al", "24d", 0.375, 0, 0.25], ["O", "96h", 0.0307, 0.0504, 0.6489]], "relaxed_in": "r²SCAN", "starting_structure": "a measured one from the Crystallography Open Database"}, "ground_state": {"method": "r²SCAN", "program": "dft", "energy_above_hull_meV_per_atom": 0, "magnetic_order": "none"}, "notes_on_the_results": {"notes": ["The optical frequencies at Γ are without the shift of the longitudinal modes, which takes none above the highest.", "The zone's boundary is listed only where a wave doubles the cell. The softest mode there has 64% of its kinetic energy on Y, 20% on O and 16% on Al. Y moves furthest."]}, "run_times": {"this_property": ["r²SCAN single point (80 atoms, 16 k-points): 27 s on 4 vCPUs (AMD EPYC).", "r²SCAN single point, 18 runs: from 25 s (80 atoms, 16 k-points) to 3.1 min (160 atoms, 2×2×2 k-mesh) on 16 vCPUs, summing to 21 min.", "r²SCAN DFPT permittivity and Born charges with their ground state (80 atoms, 3×3×3 k-mesh): 3.0 min on 16 vCPUs (Intel Xeon).", "phonopy, phonon spectrum and thermal properties from given force constants (80 atoms): 22 s on 4 vCPUs (Intel Xeon).", "phonopy, phonon density of states from given force constants (80 atoms): 4 s on 4 vCPUs (AMD EPYC).", "phonopy, phonon dispersion from given force constants (80 atoms): 5 s on 4 vCPUs (Intel Xeon).", "Together these used 6.4 vCPU-hours."]}}